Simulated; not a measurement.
{"formula": "BiCrGeO6", "space_group": "P4_2nm", "property": "magnetic ground state among collinear orders", "method": {"name": "r²SCAN+U (U = 1 eV on Cr)", "program": "dft", "known_error": "On oxides and halides with a U in our tests, it told rightly whether a magnet has a net moment or is an antiferromagnet in 158 of 184, missed measured ordered moments by 0.3 μB on average, and gave an order to 10 of 11 that really have none. Its competing phases and elements may have used any of our builds. Put on one zero, their energies agreed within 0.13 meV per atom in nine of ten, but about one magnetic run in fifty ended in another state."}, "notes": ["The moments are spins alone, and a site's is that within a sphere whose radius is about 0.4 of its atom's shortest bond.", "The values with spin–orbit coupling rest on a further run, with no atom moved and the spins started along c. All the others leave it out.", "In our tests on oxides, the gap in r²SCAN with a U missed measured ones by 0.5 eV on average, and was about as often too wide as too narrow."], "caution": "Some of these results are doubtful; see the notes after them.", "values": {"magnetic_order": "antiferromagnetic", "kind_of_order_is_decided_in_this_method": true, "net_moment_μB_per_formula_unit": 0.0, "site_moments_μB": {"Cr": [2.4, -2.4]}, "with_spin_orbit": {"sizes_of_spin_moments_μB": {"Cr": 2.4}}, "without_it_on_the_same_k_points": {"sizes_of_spin_moments_μB": {"Cr": 2.4}}, "list_of_orders": [{"order": "spins opposed in all of the Cr–Cr pairs at 4.62 Å and half at 5.65 Å", "energy_meV_per_magnetic_atom": -6.7}, {"order": "the ground state's order (spins opposed in none of the Cr–Cr pairs at 4.62 Å and all at 5.65 Å)", "energy_meV_per_magnetic_atom": -6.7}, {"order": "spins opposed in half of the Cr–Cr pairs at 4.62 Å and half at 5.65 Å", "energy_meV_per_magnetic_atom": -6.4}, {"order": "spins opposed in none of the Cr–Cr pairs at 4.62 Å and half at 5.65 Å", "energy_meV_per_magnetic_atom": -3.5}, {"order": "parallel spins", "energy_meV_per_magnetic_atom": 0}]}, "structure": {"cell": {"a": 4.622, "c": 9.208}, "sites": [["Bi", "2a", 0, 0, 0], ["Cr", "2a", 0, 0, 0.3327], ["Ge", "2a", 0, 0, 0.6667], ["O", "4c", 0.1795, 0.1795, 0.5056], ["O", "4c", 0.1956, 0.1956, 0.8194], ["O", "4c", 0.206, 0.206, 0.1741]], "relaxed_in": "r²SCAN+U (U = 1 eV on Cr)", "starting_structure": "a calculated one from the Alexandria database"}, "ground_state": {"method": "r²SCAN+U", "program": "dft", "energy_above_hull_meV_per_atom": 97}, "notes_on_the_results": {"notes": ["By their coarse meshes of k-points, the list's energies can be several meV off.", "Spins are parallel out to 4.62 Å, and opposed in all of the Cr–Cr pairs at 5.65 Å and in none at 6.54 Å. The spins form alternating (001) layers, 4.6 Å apart.", "This is the lowest state found from eight collinear starts. The list's distances and energies, per Cr, are from rougher runs with fewer k-points, on the structure relaxed from parallel spins. With the full k-points, and relaxed only where that promised a gain, this state lies 6.7 meV per Cr below parallel spins. Relaxing this order promised next to no gain, so its structure is the one to which the parallel start relaxed. The list leaves out the state without moments, which lies at +2429."]}}